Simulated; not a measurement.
{"what": "The passage of one Pb atom through monolayer 1H-MoTe₂ with O in place of one Te of the upper face.", "series": ["Metals through monolayer 1H-MoTe₂ with O in place of one Te of the upper face (the metal changes)", "Pb through openings in monolayer 1H-MoTe₂ (the opening changes)", "Pb through sheets with O in place of one chalcogen of the upper face (the sheet changes)"], "method": "Plane-wave PAW DFT in our DFT code, with a smooth cutoff about 540 eV, Gaussian smearing of 0.01 eV, a dipole correction and a search for lower electronic states at each minimum and top. Structures, and every value that names no other method, are from r²SCAN+rVV10 on Γ alone, at its own lattice constant. The values of HSE06+rVV10, rev-vdW-DF2, RPBE are single points at those structures, and not their own minima or saddles. HSE06's rVV10 has our DFT code's own fitted damping. RPBE has no dispersion. Each value under energies includes the change that r²SCAN+rVV10 gave on a Γ-centred 3×3 k-mesh. The periodic cell is neutral, with one guest, and the sheet free-standing, with no substrate, metal film or field. Energies are static, with no zero-point or thermal terms, and with collinear spin and no spin–orbit coupling.", "search": "The learned potential PET-MAD-S 1.6 proposed the structures: it dropped the atom on up to ten spots of each face (or of one, where they're alike) and put it at 16 random places in the sheet, all within 2.6 Å of the defect's middle, and relaxed 11 ways through, of which 2 had their minima relaxed in DFT. The minima and tops given here were then relaxed in r²SCAN+rVV10, with every atom free and the cell fixed, the tops by a climbing elastic band. The atom was also dropped into the widest channel in r²SCAN+rVV10 itself. The path is the lowest over all those hops, which may be joined through copies by symmetry. Hops that looked far lower than the highest weren't climbed. No path was tried on which the atom stays behind in place of one of the sheet's, so a lower route may exist. The landings and the path were chosen on the coarser k-mesh. In choosing the deepest minimum, one more within 0.15 eV of the lowest was also compared on the finer one.", "lab_check": "The barriers are unchecked, as we found no measured one for a metal's passage through a known opening. Against related measurements, mostly on supported sheets or bulk crystals, r²SCAN+rVV10 missed two of our marks. Taking a top under the free atom's energy plus 0.3 eV as passable, it gave 4 of 5 reported outcomes (3 of them inferred with DFT's help), but not the only one that was blocked, Au at bilayer silica. For K on graphene it gave a binding 46% (0.46 eV) stronger, and a height just over 7% lower, than those on graphite, against marks of 25% and 7%. It met our marks on 6 bond lengths in graphene's holes (1.2% off on average; 4 are EXAFS fits of N-doped carbon powders) and on adatoms' sites and magnetism (5 of 6 right, but not Co's site).", "known_errors": "The search can miss a lower path or minimum. A second one, with other random starts and twice the effort, moved 5 of 58 random cases' barriers by over 0.1 eV: one down by 0.4 eV (53%), and four up by 8 to 14%. Another learned potential led DFT to a barrier over 0.1 eV lower in 2 of 27 (by 4 to 5%), and to such a deeper minimum in 1 of 28 (by 7% of its binding). Cells about twice as large moved 10 barriers by 0.05 eV on average (1.5% of their mean, but 45% of the smallest), and their binding energies by up to 7%, though the cases that depend most on the k-mesh weren't among them. In 4 cases VASP, on the same structures, differed by up to 0.02 eV in the barrier (at most 8%) and up to 0.13 eV in the binding energy (29% of that one).", "definitions": "A minimum counts if the guest has pulled none of the sheet's atoms from its place and lies within 3.4 Å of the defect's axis, or else only where no other was found. A landing is the lowest such one that an atom dropped from that side relaxed into, which can lie within the sheet, or at which the proposed paths stopped at over 2.3 Å from the middle on that side, if the way from there has the same top. A barrier is the path's top over that landing, so it leaves out the energy to get away again afterwards. The binding energy is the free atom's and the empty sheet's, less that of the deepest minimum that counts, which needn't lie on the path. A height is over the sheet's middle plane, as that lies about the atom. The solid metal is fcc Pb.", "doubts": ["Some of these results are doubtful; see the notes after them."], "empty_sheet": {"cell": "Mo21O1Te41", "unstrained_lattice_constant_A": 3.54, "faces_are_alike": false, "widest_straight_channel_radius_to_the_nuclei_A": 1.92, "cell_moment_muB": {"r²SCAN+rVV10": 0.0, "HSE06+rVV10": 0.0, "rev-vdW-DF2": 0.0, "RPBE": 0.0}, "highest_filled_and_lowest_empty_level_from_the_upper_vacuum_eV": {"r²SCAN+rVV10": [-5.13, -4.0], "HSE06+rVV10": [-5.37, -3.89]}, "about": "This is the lowest form that was found from starts near the plain cut. One whose atoms have hopped to other sites could be lower.", "largest_move_as_the_opening_relaxed_A": 0.35}, "free_atom_moment_muB": {"r²SCAN+rVV10": 2.0, "HSE06+rVV10": 2.0, "rev-vdW-DF2": 2.0, "RPBE": 2.0}, "outcome": "In r²SCAN+rVV10 the cell's moment is 2 μB at the upper landing and 0 at the top, so the barrier assumes that the spin changes freely on the way.", "energies": {"barrier_from_above_eV": {"r²SCAN+rVV10": 2.95, "HSE06+rVV10": 3.16, "rev-vdW-DF2": 2.88, "RPBE": 2.36}, "barrier_from_below_eV": {"r²SCAN+rVV10": 2.62, "HSE06+rVV10": 2.58, "rev-vdW-DF2": 2.63, "RPBE": 2.47}, "binding_energy_eV": {"r²SCAN+rVV10": 1.47, "HSE06+rVV10": 1.8, "rev-vdW-DF2": 1.41, "RPBE": 0.55}, "top_over_the_free_atom_eV": {"r²SCAN+rVV10": 1.48, "HSE06+rVV10": 1.36, "rev-vdW-DF2": 1.48, "RPBE": 1.81}, "deepest_minimum_over_the_solid_metal_eV": {"r²SCAN+rVV10": 1.63}, "top_over_the_solid_metal_eV": {"r²SCAN+rVV10": 4.58}, "deepest_minimum_over_an_adatom_on_the_perfect_sheet_eV": {"r²SCAN+rVV10": -0.34, "HSE06+rVV10": -0.61, "rev-vdW-DF2": -0.27, "RPBE": 0.1}, "top_over_an_adatom_on_the_perfect_sheet_eV": {"r²SCAN+rVV10": 2.61, "HSE06+rVV10": 2.55, "rev-vdW-DF2": 2.62, "RPBE": 2.46}}, "agreement": {"barrier_from_above": "The 4 functionals span 0.80 eV (27% of r²SCAN+rVV10's value), and agree on the sign.", "binding_energy": "The 4 functionals span 1.25 eV (85% of r²SCAN+rVV10's value), and agree on the sign.", "top_over_the_free_atom": "The 4 functionals span 0.45 eV (30% of r²SCAN+rVV10's value), and agree on the sign."}, "rates": {"about": "log₁₀ of the passages a second of an atom at the upper landing, by Arrhenius's law with an assumed, and not calculated, attempt frequency of 10¹³ per second. It leaves out getting away on the far side, and the atom's leaving by easier ways.", "at_100_C": {"r²SCAN+rVV10": -26.8, "HSE06+rVV10": -29.7, "rev-vdW-DF2": -25.9, "RPBE": -18.9, "spread_in_decades": 10.8}, "at_400_C": {"r²SCAN+rVV10": -9.1, "HSE06+rVV10": -10.7, "rev-vdW-DF2": -8.6, "RPBE": -4.7, "spread_in_decades": 6.0}}, "landing_from_above": {"height_A": 3.17, "nearest_neighbours_A": {"O": [2.28], "Te": [3.19, 3.2], "Mo": [3.22]}, "guest_hirshfeld_moment_muB": 0.37, "guest_bader_charge_e": 0.76, "largest_move_of_a_sheet_atom_A": 0.19, "cell_moment_muB": {"r²SCAN+rVV10": 2.0, "HSE06+rVV10": 2.0, "rev-vdW-DF2": 2.0, "RPBE": 2.0}, "highest_filled_and_lowest_empty_level_from_the_upper_vacuum_eV": {"r²SCAN+rVV10": [-4.08, -3.72], "HSE06+rVV10": [-4.18, -3.64]}}, "landing_from_below": {"height_A": -4.61, "nearest_neighbours_A": {"Te": [2.92]}, "guest_hirshfeld_moment_muB": 1.36, "guest_bader_charge_e": 0.17, "largest_move_of_a_sheet_atom_A": 0.1, "cell_moment_muB": {"r²SCAN+rVV10": 2.0, "HSE06+rVV10": 2.0, "rev-vdW-DF2": 2.0, "RPBE": 2.0}, "highest_filled_and_lowest_empty_level_from_the_upper_vacuum_eV": {"r²SCAN+rVV10": [-4.55, -4.03], "HSE06+rVV10": [-4.72, -3.94]}}, "top_of_the_path": {"height_A": -1.94, "nearest_neighbours_A": {"Te": [2.66], "Mo": [2.93, 3.07, 3.16]}, "guest_hirshfeld_moment_muB": 0.02, "guest_bader_charge_e": 0.29, "sheet_bonds_opened": ["Mo–Te from 2.74 to 5.03 Å", "Mo–O from 2.06 to 3.74 Å", "Mo–Te from 2.74 to 5.19 Å", "Mo–Te from 2.74 to 5.06 Å"], "largest_move_of_a_sheet_atom_A": 2.42, "cell_moment_muB": {"r²SCAN+rVV10": 0.0, "HSE06+rVV10": 0.0, "rev-vdW-DF2": 0.0, "RPBE": 0.0}, "about_the_moments": "On the finer k-mesh r²SCAN+rVV10 gives the cell 2.0 μB, so these moments, and the splitting of any levels, come partly from the coarser one.", "highest_filled_and_lowest_empty_level_from_the_upper_vacuum_eV": {"r²SCAN+rVV10": [-4.83, -4.59], "HSE06+rVV10": [-5.17, -4.53]}, "energy_of_bending_the_sheet_alone_eV": 6.62}, "path": {"about": "From above to below, in r²SCAN+rVV10, without the finer mesh. Energies count from the landing from above, and the images' include the smearing's entropy.", "steps": [{"minimum_eV": 0.0, "height_A": 3.17, "nearest_neighbours_A": {"O": [2.28], "Te": [3.19, 3.2], "Mo": [3.22]}}, {"hop": "not climbed, as it looked far lower than the highest"}, {"minimum_eV": 0.04, "height_A": 3.44, "nearest_neighbours_A": {"O": [2.32]}}, {"hop": "climbed", "top_eV": 2.31, "images_height_A": [3.44, 3.17, 2.98, 2.84, 2.64, 2.05, 1.3, 0.57, 0.09], "images_eV": [0.04, 0.0, 0.54, 1.16, 1.4, 1.77, 2.31, 1.8, 1.5], "images_cell_moment_muB": [2.0, 2.0, 2.0, 2.0, 0.0, 0.0, 0.0, 0.0, 0.0]}, {"minimum_eV": 1.5, "height_A": 0.09, "nearest_neighbours_A": {"O": [2.26], "Mo": [2.65, 2.73], "Te": [2.9]}}, {"hop": "climbed", "top_eV": 1.65, "images_height_A": [0.09, 0.15, 0.17, 0.16, 0.1], "images_eV": [1.5, 1.56, 1.65, 1.55, 1.48], "images_cell_moment_muB": [0.0, 0.0, 0.0, 0.0, 0.0]}, {"minimum_eV": 1.48, "height_A": 0.1, "nearest_neighbours_A": {"O": [2.27], "Mo": [2.65, 2.71], "Te": [2.92]}}, {"hop": "climbed", "top_eV": 2.66, "images_height_A": [0.1, -0.19, -0.44, -0.62, -1.32, -1.68, -2.12, -2.41, -2.57], "images_eV": [1.48, 1.63, 2.15, 2.66, 2.56, 2.58, 2.42, 2.31, 2.29], "images_cell_moment_muB": [0.0, 0.0, 0.0, 0.0, 0.0, 0.0, 0.0, 0.0, 0.0]}, {"minimum_eV": 2.29, "height_A": -2.57, "nearest_neighbours_A": {"Te": [2.67]}}, {"hop": "climbed", "top_eV": 3.0, "images_height_A": [-2.57, -2.4, -2.05, -1.94, -2.04, -2.11, -2.14], "images_eV": [2.29, 2.32, 2.46, 3.0, 2.37, 1.2, 0.82], "images_cell_moment_muB": [0.0, 0.0, 0.0, 0.0, 0.0, 0.0, 2.0]}, {"minimum_eV": 0.82, "height_A": -2.14, "nearest_neighbours_A": {"Te": [2.62], "Mo": [2.93, 2.93, 2.93]}}, {"hop": "climbed", "top_eV": 1.97, "images_height_A": [-2.14, -2.29, -2.78, -4.02, -4.42, -4.72, -4.68, -4.86, -4.55], "images_eV": [0.82, 1.1, 1.82, 1.97, 1.89, 1.83, 1.74, 1.84, 1.79], "images_cell_moment_muB": [2.0, 2.0, 2.0, 2.0, 2.0, 2.0, 2.0, 2.0, 2.0], "its_dips_relaxed": [{"minimum_eV": 1.72, "height_A": -4.58, "nearest_neighbours_A": {"Te": [2.67]}}]}, {"minimum_eV": 1.79, "height_A": -4.55, "nearest_neighbours_A": {"Te": [2.66]}}, {"hop": "not climbed, as it looked far lower than the highest"}, {"minimum_eV": 0.45, "height_A": -4.14, "nearest_neighbours_A": {"Te": [3.01, 3.02]}}, {"hop": "climbed", "top_eV": 0.46, "images_height_A": [-4.14, -4.18, -4.41, -4.55, -4.61], "images_eV": [0.45, 0.46, 0.41, 0.38, 0.37], "images_cell_moment_muB": [2.0, 2.0, 2.0, 2.0, 2.0]}, {"minimum_eV": 0.37, "height_A": -4.61, "nearest_neighbours_A": {"Te": [2.92]}}], "crosses_this_far_from_the_axis_A": 1.4, "higher_paths_tops_eV": [3.17]}, "structures": {"about": "Cartesian positions in Å, from r²SCAN+rVV10, of the guest and of 24 of the sheet's atoms about its way.", "cell": [[15.928, 3.065, 0.0], [-10.619, 12.261, 0.0], [0.0, 0.0, 18.0]], "empty": ["Mo -1.58 0.92 -0.10", "O 0.00 0.00 0.85", "Te 0.00 0.00 -2.14", "Mo -3.54 4.06 0.02", "Te -1.72 2.95 1.76", "Te -1.78 3.04 -1.80", "Mo 3.52 -2.03 -0.02", "Mo 1.58 0.91 -0.10", "Te 3.41 0.01 1.76", "Te 3.52 0.02 -1.80", "Mo 0.00 4.06 -0.02", "Te 1.72 2.94 1.76", "Te 1.78 3.03 -1.80", "Mo 5.28 1.04 0.02", "Mo 3.54 4.05 0.02", "Mo -3.52 -2.03 -0.02", "Te -1.69 -2.96 1.76", "Te -1.75 -3.06 -1.80", "Te -3.40 0.02 1.76", "Te -3.52 0.02 -1.80", "Mo 1.74 -5.09 0.02", "Mo 0.00 -1.82 -0.10", "Te 1.69 -2.96 1.76", "Te 1.74 -3.06 -1.80"], "landing_from_above": ["Pb 0.59 0.33 3.02", "Mo -1.68 0.91 -0.11", "O -0.16 -0.09 0.91", "Te -0.04 -0.02 -2.09", "Mo -3.53 4.05 0.01", "Te -1.73 2.93 1.78", "Te -1.77 3.04 -1.81", "Mo 3.51 -2.05 0.01", "Mo 1.49 0.85 -0.03", "Te 3.50 0.02 1.75", "Te 3.52 0.06 -1.71", "Mo -0.02 4.06 0.01", "Te 1.77 3.01 1.75", "Te 1.82 3.01 -1.70", "Mo 5.40 1.08 0.03", "Mo 3.64 4.13 0.03", "Mo -3.53 -2.04 -0.04", "Te -1.74 -2.99 1.76", "Te -1.77 -3.09 -1.83", "Te -3.45 -0.01 1.75", "Te -3.56 0.01 -1.83", "Mo 1.74 -5.07 0.01", "Mo -0.06 -1.91 -0.11", "Te 1.67 -2.95 1.78", "Te 1.75 -3.05 -1.80"], "landing_from_below": ["Pb 1.66 2.85 -4.61", "Mo -1.57 0.92 -0.10", "O -0.01 -0.02 0.86", "Te 0.01 0.00 -2.15", "Mo -3.53 4.04 0.02", "Te -1.73 2.94 1.78", "Te -1.77 3.04 -1.81", "Mo 3.52 -2.03 -0.01", "Mo 1.58 0.86 -0.08", "Te 3.42 0.01 1.78", "Te 3.52 0.01 -1.81", "Mo -0.04 4.09 0.01", "Te 1.72 2.94 1.74", "Te 1.78 3.04 -1.70", "Mo 5.27 1.05 0.02", "Mo 3.59 4.08 0.04", "Mo -3.52 -2.04 -0.03", "Te -1.70 -2.97 1.76", "Te -1.75 -3.06 -1.81", "Te -3.41 0.01 1.75", "Te -3.52 0.02 -1.80", "Mo 1.74 -5.10 0.02", "Mo -0.02 -1.83 -0.10", "Te 1.68 -2.96 1.75", "Te 1.74 -3.06 -1.79"], "top_of_the_path": ["Pb 0.45 0.32 -1.99", "Mo -1.77 0.75 0.09", "O -0.36 -0.20 1.07", "Te -0.05 -0.09 -4.56", "Mo -3.50 4.02 0.09", "Te -1.66 2.90 1.80", "Te -1.78 2.89 -1.72", "Mo 3.61 -2.05 0.03", "Mo 2.59 1.56 -0.41", "Te 3.52 0.02 1.72", "Te 3.83 -0.21 -1.99", "Mo 0.06 4.00 -0.03", "Te 1.79 3.00 1.76", "Te 1.76 3.43 -2.10", "Mo 5.46 0.82 0.01", "Mo 3.39 4.31 -0.02", "Mo -3.53 -2.03 0.10", "Te -1.83 -3.07 1.98", "Te -1.80 -3.00 -1.76", "Te -3.57 -0.01 1.91", "Te -3.55 -0.05 -1.76", "Mo 1.73 -5.04 0.10", "Mo -0.34 -1.85 0.17", "Te 1.69 -2.88 1.82", "Te 1.61 -2.91 -1.63"]}, "notes_on_the_results": {"doubts": ["The program couldn't confirm that the top is a first-order saddle."]}, "run_times": ["relaxation with r²SCAN+rVV10 in our DFT code (3 atoms): 9 s on 8 vCPUs (AMD EPYC).", "starting structures, relaxed by the learned potential PET-MAD-S 1.6 (63 atoms): 37 s on 4 vCPUs (AMD EPYC).", "r²SCAN+rVV10 relaxations in our DFT code, with searches for lower electronic states, 24 runs (63 to 64 atoms): 151 to 1,535 s each on 16 vCPUs (AMD EPYC, AMD EPYC 9755, Intel Xeon).", "a search for resting places and paths, by the learned potential PET-MAD-S 1.6 (64 atoms): 1,226 s on 8 vCPUs (AMD EPYC).", "r²SCAN+rVV10 climbing elastic band in our DFT code, with a search for lower electronic states at its top, 9 runs (64 atoms): 1,375 to 10,653 s each on 16 vCPUs (AMD EPYC 9755, Intel Xeon).", "single points in our DFT code, with searches for lower electronic states, by r²SCAN+rVV10, rev-vdW-DF2, RPBE, 6 runs (1 to 64 atoms): 237 to 3,576 s each on 16 vCPUs (AMD EPYC, AMD EPYC 9755, Intel Xeon).", "HSE06+rVV10 single point in our DFT code, started from r²SCAN+rVV10's, with searches for lower electronic states, 4 runs (1 to 64 atoms): 38 to 121 s each on one H100.", "single points in our DFT code, with searches for lower electronic states, by r²SCAN+rVV10 (63 atoms): 2,272 s on 16 vCPUs (AMD EPYC 9755).", "HSE06+rVV10 single point in our DFT code, started from r²SCAN+rVV10's, with searches for lower electronic states (63 atoms): 50 s on one H200.", "r²SCAN+rVV10 relaxation of the solid metal in our DFT code (1 atoms): 9 s on 8 vCPUs (AMD EPYC)."]}